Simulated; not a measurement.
{"formula": "AgHgVO4", "space_group": "C2", "property": "spontaneous polarisation and its reversal", "method": {"name": "r²SCAN, by the Berry phase along a path from a relaxed non-polar structure, at 0 K", "program": "The DFT code, with our own scripts for that structure, the path, the branch and the barrier", "known_error": "In our tests on 22 ferroelectric phases, the polarisation at 0 K was typically 28% from the one measured at finite temperature and usually too high, by half or more in all five with barriers under 5 meV per atom. At worst it was 6.6 times the measured one in SrBi₂Ta₂O₉ and 3.5 times in Sn₂P₂S₆, or 1.9 and 2.3 times other published values, which we took up only after seeing those misses. No measurement tests the barrier or the field."}, "notes": ["The polarisation is the change from the reference, a non-polar structure halfway to the reversed crystal, on the one branch that the Berry phase follows over 7 points of a path from there to the crystal, which are interpolated and not relaxed. It is the charge that this route carries, and one that moves other atoms, or turns whole molecules, can give another size or the opposite sign.", "The reference was relaxed with its symmetry held, and is given with its own axes, origin and order of sites.", "The reference is the top of the path. Another route could be easier.", "Of six far references that were found, DFT was given only the nearest two.", "References were sought only in the crystal's primitive cell. An antipolar order that needs a larger cell wasn't tried, and could lie far lower, even below the crystal.", "The tests that give the known error had no compound of Hg.", "The values leave out spin–orbit coupling.", "The remaining notes are on the crystal's structure and ground state.", "A real form can lie above another if it is made at high pressure or temperature. DFT can also misrank two forms, as r²SCAN puts rutile above anatase, and hcp Co above bcc.", "r²SCAN puts Cu's and Ag's filled d levels too high, so such a compound's gap is typically 0.8 to 1.5 eV too narrow, and can close."], "caution": "Some of these results are doubtful; see the notes after them.", "values": {"spontaneous_polarisation_μC_per_cm2": 3.6, "switching_barrier_upper_bound_meV_per_atom": 24.4, "polar_well_depth_upper_bound_meV_per_atom": 24.4, "ideal_switching_field_upper_bound_MV_per_cm": null, "its_components_along_the_axes_μC_per_cm2": {"b": 3.6}, "quanta_between_branches_μC_per_cm2": {"b": 43.9}, "shifts_along_the_polarisation_Å": {"Ag": 0.03, "Hg1": 0.17, "Hg2": -0.05, "V": -0.03, "O1": -0.51, "O2": 0.66, "O3": 0.26, "O4": -0.41}, "reference_band_gap_eV": 2.1, "reference_energy_above_the_crystal_meV_per_atom": 24.4, "reference_structure": {"space_group": "C2/m", "cell": {"a": 10.179, "b": 5.85, "c": 6.786, "beta": 91.86}, "sites": [["Ag", "4i", 0.3361, 0, 0.1504], ["Hg", "2a", 0, 0, 0], ["Hg", "2c", 0, 0, 0.5], ["V", "4i", 0.311, 0, 0.7095], ["O", "4i", 0.1338, 0, 0.7223], ["O", "4i", 0.354, 0, 0.4773], ["O", "8j", 0.1314, 0.2639, 0.1656]]}}, "structure": {"cell": {"a": 10.321, "b": 5.438, "c": 7.158, "beta": 98.43}, "sites": [["Ag", "4c", 0.1331, 0, 0.2173], ["Hg", "2a", 0, 0.5253, 0], ["Hg", "2b", 0, 0.4858, 0.5], ["V", "4c", 0.187, 0.9894, 0.7283], ["O", "4c", 0.1355, 0.1364, 0.5239], ["O", "4c", 0.117, 0.1157, 0.9029], ["O", "4c", 0.1379, 0.5419, 0.2328], ["O", "4c", 0.1434, 0.6827, 0.7146]], "relaxed_in": "r²SCAN", "starting_structure": "a measured one from the Crystallography Open Database"}, "ground_state": {"method": "r²SCAN", "program": "dft", "energy_above_hull_meV_per_atom": 28, "magnetic_order": "none"}, "notes_on_the_results": {"notes": ["The shifts of the crystal's sites run from the reference to the crystal, and are measured from the mean of the O atoms. The largest shift in any direction is 1.14 Å, of O.", "No switching field is given, since the polarisation, as interpolated over 4 even steps, grows only slowly along part of the path, or falls there.", "The path has a gap at every point that was calculated.", "The search went on to far references, which take a large shear, or a shift of over 1.2 Å for some atom or 0.56 Å as a root mean square. Their paths' values are printed only for comparison, since a real crystal may well not switch by so long a route.", "A far one, in space group I222, lies 444 meV per atom above the crystal. Its unrelaxed path's barrier is 444 meV per atom, and it carries 91.3 μC/cm².", "The remaining notes are on the crystal's structure and ground state.", "The crystal lies 28 meV per atom above another structure of this formula, one from our own calculations in space group P-1."]}, "run_times": {"this_property": ["r²SCAN relaxation, 6 runs (14 atoms): from 6 s (60 k-points, 2 steps) to 20 s (50 k-points, 18 steps) on 16 vCPUs (AMD EPYC), summing to 66 s.", "r²SCAN relaxation, 2 runs (14 atoms): 38 s (48 k-points, 13 steps) and 77 s (72 k-points, 23 steps) on 4 vCPUs (AMD EPYC).", "r²SCAN single point, 3 runs (14 atoms): from 24 s (192 k-points) to 25 s (240 k-points) on 4 vCPUs (AMD EPYC), summing to 74 s.", "r²SCAN single point (14 atoms, 240 k-points): 9 s on 16 vCPUs (AMD EPYC).", "r²SCAN single point with band energies, 2 runs (14 atoms): 9 s (48 k-points, bands at 107 k-points) and 10 s (128 k-points, bands at 115 k-points) on 16 vCPUs (AMD EPYC).", "r²SCAN single point with band energies, 2 runs (14 atoms): 14 s (48 k-points, bands at 38 k-points) and 20 s (128 k-points, bands at 34 k-points) on 4 vCPUs (AMD EPYC).", "r²SCAN single point with Berry-phase polarisation, 15 runs (14 atoms): from 24 s (180 k-points) to 40 s (6×6×6 k-mesh) on 4 vCPUs (AMD EPYC), summing to 8.3 min.", "r²SCAN single point with Berry-phase polarisation, 2 runs (14 atoms, 6×6×6 k-mesh): 11 to 13 s each on 16 vCPUs (AMD EPYC).", "The learned potential PET-OMat, screening of polarisation-switching paths (14 atoms, 6 paths): 48 s on 4 vCPUs (AMD EPYC).", "Together these used 83 vCPU-minutes."]}}